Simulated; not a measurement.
{"formula": "C28H22CuN8O6", "space_group": "P-1", "property": "band gap", "method": {"name": "HSE06, without phonons or spin–orbit coupling", "program": "dft", "known_error": "In our tests on nine magnetic oxides of copper, HSE06's gap was always wider than the measured one, by 1.4 eV on average."}, "notes": ["Excitations within a partly filled d shell can absorb light far below this gap.", "The remaining notes are on the crystal's structure and ground state.", "r²SCAN binds monovalent Cu in oxides too weakly against divalent Cu and the metal, by about 0.1 eV for each Cu atom in our test against measurement. So it makes Cu₂O unstable against CuO and Cu, though the real one is stable.", "r²SCAN+rVV10 can choose the wrong magnetic order, or give one to a crystal that really has none."], "caution": "The crystal's structure or ground state is in some doubt; see the notes after the results.", "structure": {"cell": {"a": 6.569, "b": 8.713, "c": 10.794, "alpha": 99.99, "beta": 97.33, "gamma": 93.04}, "sites": [["Cu", "1a", 0, 0, 0], ["C", "2i", 0.0975, 0.6912, 0.3893], ["C", "2i", 0.1077, 0.1552, 0.2631], ["C", "2i", 0.1187, 0.2959, 0.4821], ["C", "2i", 0.22, 0.2475, 0.3709], ["C", "2i", 0.2324, 0.2099, 0.8869], ["C", "2i", 0.2727, 0.7146, 0.3234], ["C", "2i", 0.3151, 0.5996, 0.2248], ["C", "2i", 0.3874, 0.152, 0.1538], ["C", "2i", 0.395, 0.237, 0.8068], ["C", "2i", 0.4026, 0.852, 0.3593], ["C", "2i", 0.4252, 0.2937, 0.3669], ["C", "2i", 0.4329, 0.1236, 0.7054], ["C", "2i", 0.481, 0.6233, 0.1619], ["C", "2i", 0.5089, 0.244, 0.2569], ["O", "2i", 0.1374, 0.6179, 0.8941], ["O", "2i", 0.1612, 0.3232, 0.9506], ["O", "2i", 0.1828, 0.0665, 0.8897], ["N", "2i", 0.0548, 0.4234, 0.653], ["N", "2i", 0.0609, 0.7743, 0.4986], ["N", "2i", 0.1884, 0.1096, 0.156], ["N", "2i", 0.1946, 0.4172, 0.5723], ["H", "2i", 0.0518, 0.8819, 0.7377], ["H", "2i", 0.034, 0.6581, 0.9465], ["H", "2i", 0.0759, 0.5045, 0.7364], ["H", "2i", 0.1688, 0.5207, 0.9243], ["H", "2i", 0.2195, 0.491, 0.1969], ["H", "2i", 0.333, 0.0169, 0.6772], ["H", "2i", 0.333, 0.7232, 0.7512], ["H", "2i", 0.3691, 0.9396, 0.4367], ["H", "2i", 0.4495, 0.1113, 0.0669], ["H", "2i", 0.4865, 0.4678, 0.9127], ["H", "2i", 0.5174, 0.3676, 0.4476]], "relaxed_in": "r²SCAN+rVV10", "starting_structure": "a measured one from the Crystallography Open Database"}, "values": {"band_gap_eV": 3.22, "gap_type": "direct", "valence_top_at": "Γ", "conduction_bottom_at": "Γ", "least_direct_gap_eV": 3.22, "sizes_of_the_largest_moments_within_atomic_spheres_μB": {"Cu": 0.71}}, "ground_state": {"method": "r²SCAN+rVV10", "program": "dft", "energy_above_hull_meV_per_atom": 209, "band_gap_eV": 1.76, "magnetic_order": "ferromagnetic", "kind_of_order_is_decided_in_this_method": false}, "notes_on_the_results": {"notes": ["Both edges belong to the minority spin.", "The remaining notes are on the crystal's structure and ground state.", "Its volume ends 8% smaller than in the measured structure from which it began. The calculation leaves out thermal and zero-point expansion.", "The magnetic order is undecided, since the lowest states are too close to rank with confidence."]}, "run_times": {"this_property": ["HSE06 single point with band energies (65 atoms, 12 k-points, bands at 4 k-points, spin-polarised): 74 s on 32 vCPUs (AMD EPYC)."]}}